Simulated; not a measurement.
{"reaction": "SiMe3(OPh) → SiMe3 + OPh", "what": "Loss of OPh from trimethyl(phenoxy)silane as a radical, in the gas", "ligands": {"Me": "methyl", "OPh": "phenoxo"}, "about": "Each species is calculated as one uncharged molecule in vacuum, in its lowest form found, whatever its form in a real solid, liquid or vapour. Molecules are chosen to fill series, and some have never been made.", "series": ["Loss of OPh from MMe3(OPh) as a radical, in the gas", "Loss of X from SiMe3X as a radical, in the gas", "Loss of OPh from Si(OPh)Z3 as a radical, in the gas"], "method": {"program": "The DFT code, in Gaussian basis sets, with all electrons and scalar relativity (X2C).", "structures": "Shapes, conformers and spins were searched with the learned potential OrbMol-v2. The lowest few of each spin were then relaxed in PBE0-D3(BJ), which also gave the harmonic vibrations. That used x2c-TZVPPall on C and H, and the energies' basis on other atoms.", "energies": "Single points on those structures, each with a search for lower electronic states, in x2c-TZVPPall (quadruple zeta from K on) with added diffuse functions, and with no counterpoise correction. Open shells are unrestricted, and so is a singlet where that lowers it. Each species has the spin that is lowest in ωB97M-V, which is the main method. ωB97M(2) is a double hybrid.", "CCSD(T)": "On restricted Hartree–Fock orbitals, in x2c-TZVPPall, plus MP2's change on going to x2c-QZVPPall with added diffuse functions. Hf to Hg instead have cc-pwCVTZ-PP and cc-pwCVQZ-PP, with core potentials. The valence is correlated, with any shells just under it, and the rest is frozen. It isn't extrapolated to a complete basis.", "thermal_terms": "An ideal gas at 1 bar, of rigid rotors with PBE0-D3(BJ)'s unscaled harmonic vibrations. The entropy of modes under about 100 cm⁻¹ is damped by Grimme's formula. Only one conformer counts, so entropies and free energies of floppy molecules are rough. All the methods share these terms, and the spin–orbit shift.", "charges_and_bond_orders": "Intrinsic charges and spin populations come from the DFT code's own form of intrinsic atomic orbitals, and bond orders are Wiberg–Mayer indices in similar orbitals.", "spin_orbit_coupling": "Only degenerate radicals' first-order lowering is counted, from their PBE0 orbitals, or for a free atom from the DFT code's built-in PBE atom."}, "check_against_measurements": "This reaction counts as unchecked, as the check had too few cases like it. On 36 measured main-group bond enthalpies (nearly all to H, halogens or alkyls, and none of them to Ga or In), ωB97M-V is off by a mean of 10 kJ/mol (3.1%), and passes the marks that were set beforehand.", "check_of_the_search": "Of 139 random reactions that were searched again, with 2.5 times the effort and other random starts, 0 of 263 species and 2 of 32 saddles came out over 4 kJ/mol lower. The largest fall in a barrier was 41 kJ/mol (13%). The reaction enthalpies moved by a mean of 0.1 kJ/mol (0.04%). That leaves out 1 whose repeat hadn't ended.", "products_less_reactants": {"enthalpy_at_298_K_kJ_per_mol": {"ωB97M-V": 430.3, "PBE0-D3(BJ)": 400.4, "r²SCAN-D4": 392.9, "ωB97M(2)": 429.7, "CCSD(T)": 425.5}, "agreement": "The 5 values agree on its sign. They span 37 kJ/mol, or 9% of ωB97M-V's.", "its_parts_kJ_per_mol": {"ωB97M-V electronic energy": 442.3, "spin–orbit shift": 0.0, "PBE0-D3(BJ) zero-point energy": -13.1, "heating to 298 K": 1.1}, "PBE0-D3(BJ)_entropy_at_298_K_J_per_mol_K": 183, "ωB97M-V_Gibbs_energy_at_1_bar_kJ_per_mol": {"298 K": 376, "500 K": 336, "700 K": 297}, "D3(BJ)_dispersion's_part_of_PBE0's_value_kJ_per_mol": 15.2}, "the_broken_bond_in_PBE0-D3(BJ)": {"ligand": "OPh", "distances_Å": {"Si–O": 1.671}, "bond_order": 0.73, "relaxed_force_constant_N_per_m": 393, "ligand's_intrinsic_charge_e": -0.49, "ligand's_Bader_charge_e": -0.84, "electronic_energy_to_part_the_unrelaxed_fragments_kJ_per_mol": 440, "their_relaxation_afterwards_kJ_per_mol": {"the rest": -1, "the ligand": -28}}, "ceilings_on_the_rate": {"method": "A rough ceiling, as no path was searched: the equilibrium constant, times the rate at which the two products would rejoin if every collision of hard spheres 5 Å across did so, and at most kT/h. A barrier to rejoining, a change of spin or the need to line up makes the real rate lower, perhaps by powers of ten. It's the forward rate alone, in the high-pressure limit, so a small molecule at a reactor's pressure can be far slower, and a surface far faster. The rates aren't checked against measurements, and an error of 10 kJ/mol changes one 8-fold at 300 °C. The methods share their entropies, whose error can be tenfold too, and isn't in the spread.", "200 °C": {"log10_of_the_rate_per_s": {"ωB97M-V": -27.9, "PBE0-D3(BJ)": -24.6, "r²SCAN-D4": -23.8, "ωB97M(2)": -27.9, "CCSD(T)": -27.4}, "spread_across_methods_in_powers_of_ten": 4.1, "in_ωB97M-V": {"set_by": "the products' parting", "ΔH_kJ_per_mol": 429, "log10_of_the_prefactor_of_exp(−ΔH/RT)_per_s": 19.4}}, "300 °C": {"log10_of_the_rate_per_s": {"ωB97M-V": -19.6, "PBE0-D3(BJ)": -16.9, "r²SCAN-D4": -16.2, "ωB97M(2)": -19.6, "CCSD(T)": -19.2}, "spread_across_methods_in_powers_of_ten": 3.4, "in_ωB97M-V": {"set_by": "the products' parting", "ΔH_kJ_per_mol": 428, "log10_of_the_prefactor_of_exp(−ΔH/RT)_per_s": 19.4}}, "400 °C": {"log10_of_the_rate_per_s": {"ωB97M-V": -13.8, "PBE0-D3(BJ)": -11.4, "r²SCAN-D4": -10.9, "ωB97M(2)": -13.7, "CCSD(T)": -13.4}, "spread_across_methods_in_powers_of_ten": 2.9, "in_ωB97M-V": {"set_by": "the products' parting", "ΔH_kJ_per_mol": 427, "log10_of_the_prefactor_of_exp(−ΔH/RT)_per_s": 19.3}}}, "species": [{"species": "SiMe3(OPh)", "name": "trimethyl(phenoxy)silane", "formula": "C9H14OSi", "spin": "singlet", "starts_relaxed": {"by the learned potential": 32, "by DFT, until clearly higher": 3}, "in_PBE0-D3(BJ)": {"bonds_to_the_centre": [{"ligand": "Me", "count": 3, "distances_Å": {"Si–C": 1.865}, "bond_order": 0.87, "relaxed_force_constant_N_per_m": 290, "ligand's_intrinsic_charge_e": -0.31}, {"ligand": "OPh", "count": 1, "distances_Å": {"Si–O": 1.671}, "bond_order": 0.73, "relaxed_force_constant_N_per_m": 393, "ligand's_intrinsic_charge_e": -0.49}], "angles_degrees": {"C–Si–C": [110, 112], "C–Si–O": [104, 109]}, "centre's_charge_e": {"intrinsic": 1.39, "Bader": 2.96}, "dipole_moment_D": 1.27, "highest_filled_level_eV": -6.68, "orbital_gap_eV": 6.42, "zero_point_energy_kJ_per_mol": 541.8, "entropy_at_298_K_J_per_mol_K": 463, "strongest_harmonic_infrared_bands_[cm⁻¹,km/mol]": [[863, 278], [944, 250], [1276, 125], [1301, 307], [1538, 148]], "atoms_Å": "Si 0.000 0.000 0.000; C 1.226 -1.051 -0.933; H 0.708 -1.767 -1.576; H 1.860 -1.617 -0.247; H 1.873 -0.438 -1.565; C -1.092 -1.084 1.054; H -0.501 -1.650 1.778; H -1.636 -1.801 0.434; H -1.825 -0.492 1.605; C -0.994 1.078 -1.142; H -1.684 1.709 -0.578; H -1.581 0.472 -1.836; H -0.342 1.728 -1.728; C 3.033 0.571 1.702; C 3.907 0.238 2.725; C 3.440 0.058 4.018; C 2.088 0.217 4.283; C 1.206 0.549 3.267; C 1.677 0.724 1.970; O 0.821 1.079 0.977; H 3.388 0.722 0.690; H 4.962 0.123 2.507; H 4.126 -0.201 4.815; H 1.713 0.084 5.291; H 0.150 0.684 3.464"}}, {"species": "SiMe3", "name": "trimethylsilicon", "formula": "C3H9Si", "spin": "doublet", "⟨S²⟩_in_ωB97M-V": 0.751, "starts_relaxed": {"by the learned potential": 16, "by DFT, until clearly higher": 1}, "in_PBE0-D3(BJ)": {"bonds_to_the_centre": [{"ligand": "Me", "count": 3, "distances_Å": {"Si–C": 1.879}, "bond_order": 0.93, "relaxed_force_constant_N_per_m": 273, "ligand's_intrinsic_charge_e": -0.28}], "angles_degrees": {"C–Si–C": [110]}, "centre's_charge_e": {"intrinsic": 0.85, "Bader": 2.1}, "centre's_intrinsic_spin_population": 0.89, "dipole_moment_D": 0.73, "highest_filled_level_eV": -5.2, "orbital_gap_eV": 3.71, "zero_point_energy_kJ_per_mol": 287.4, "entropy_at_298_K_J_per_mol_K": 337, "strongest_harmonic_infrared_bands_[cm⁻¹,km/mol]": [[725, 30], [860, 192], [1261, 46], [3029, 30], [3112, 22]], "atoms_Å": "Si 0.000 0.000 0.000; C 0.054 0.152 1.872; H -0.564 -0.611 2.349; H 1.072 0.048 2.250; H -0.323 1.133 2.182; C 1.090 1.308 -0.794; H 0.731 2.309 -0.529; H 1.080 1.225 -1.882; H 2.124 1.222 -0.457; C -1.767 0.159 -0.618; H -2.412 -0.603 -0.177; H -2.173 1.140 -0.350; H -1.819 0.059 -1.704"}}, {"species": "OPh", "name": "phenoxyl radical", "formula": "C6H5O", "smiles": "[O]c1ccccc1", "spin": "doublet", "⟨S²⟩_in_ωB97M-V": 0.799}], "run_times": ["search over shapes, conformers and spins, with the learned potential OrbMol-v2, 3 runs (12 to 25 atoms): 18 to 72 s each on 4 vCPUs (AMD EPYC).", "PBE0-D3(BJ) relaxations and vibrations, in the DFT code (25 atoms): 280 s on 8 vCPUs (Intel Xeon).", "single points in four functionals, with PBE0's charges and bond orders, in the DFT code (25 atoms): 230 s on 8 vCPUs (AMD EPYC).", "PBE0-D3(BJ) relaxations and vibrations, in the DFT code, 2 runs (12 to 13 atoms): 30 to 124 s each on 4 vCPUs (AMD EPYC).", "single points in four functionals, with PBE0's charges and bond orders, in the DFT code, 2 runs (12 to 13 atoms): 47 to 112 s each on 4 vCPUs (AMD EPYC).", "CCSD(T) in a triple-zeta basis, and MP2 in a quadruple-zeta one, in the DFT code (25 atoms): 28 s on one H200.", "CCSD(T) in a triple-zeta basis, and MP2 in a quadruple-zeta one, in the DFT code, 2 runs (12 to 13 atoms): 43 to 214 s each on 16 vCPUs (AMD EPYC).", "PBE0-D3(BJ) single points of the two unrelaxed fragments, in the DFT code (12 atoms): 13 s on 8 vCPUs (AMD EPYC)."]}